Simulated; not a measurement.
{"series": "Loss of Cl from MoClZ4 as a radical, in the gas", "what_changes": "the ligand Z, which stays", "about": "These values are gathered from the members' own records, and the series may have further members that aren't given here. A pair of members is compared in the methods that have both. The methods disagree on it if two put it in opposite orders, each by more than any stated margin, and it's otherwise too close to tell if one is within that margin. Signs are counted likewise. A percentage is null where the mean size is within the margin. Agreement between methods doesn't show that they're right.", "quantities": [{"quantity": "the reaction's enthalpy at 298 K, in kJ/mol", "methods_and_checks": ["Single points, in Gaussian bases, on PBE0-D3(BJ) structures, with shared vibrational and spin–orbit terms. CCSD(T) is in a triple-zeta basis, with MP2's correction to quadruple zeta. A member may never have been made. The check that follows covers only the members that are marked as within it. On 30 measured transition metals' bond enthalpies (nearly all to F, Cl or methyl, and none of them to Zr or Hf), ωB97M-V is off by a mean of 18 kJ/mol (4.8%), and passes the marks that were set beforehand."], "members": [{"member": "MoF4Cl (Z = F)", "note": "It's within the check.", "ωB97M-V": 254.3, "PBE0-D3(BJ)": 262.3, "r²SCAN-D4": 296.5, "ωB97M(2)": 265.6, "CCSD(T)": 253.4}, {"member": "MoCl5 (Z = Cl)", "note": "It's within the check.", "ωB97M-V": 165.0, "PBE0-D3(BJ)": 181.7, "r²SCAN-D4": 204.3, "ωB97M(2)": 185.4, "CCSD(T)": 174.6}, {"member": "MoCl(NH2)4 (Z = NH2, amido)", "note": "It's within the check.", "ωB97M-V": 319.9, "PBE0-D3(BJ)": 338.3, "r²SCAN-D4": 370.1, "ωB97M(2)": 326.7, "CCSD(T)": 329.8}, {"member": "MoCl(NMe2)4 (Z = NMe2, dimethylamido)", "note": "It's within the check. Without the double hybrid the functionals' values of the reaction energy still span 47 kJ/mol, and no CCSD(T) decides between them.", "ωB97M-V": 278.8, "PBE0-D3(BJ)": 294.2, "r²SCAN-D4": 325.4, "ωB97M(2)": 292.0}, {"member": "MoCl(OH)4 (Z = OH, hydroxo)", "note": "It's within the check.", "ωB97M-V": 311.6, "PBE0-D3(BJ)": 320.6, "r²SCAN-D4": 347.8, "ωB97M(2)": 326.6, "CCSD(T)": 315.1}, {"member": "MoCl(OiPr)4 (Z = OiPr, isopropoxo)", "note": "It's within the check. The methods disagree on the spin of Mo(OiPr)4: the singlet is lower in ωB97M(2). Every value is for the triplet.", "ωB97M-V": 323.8, "PBE0-D3(BJ)": 332.7, "r²SCAN-D4": 357.7, "ωB97M(2)": 345.0}], "agreement": {"margin": 4.0, "all methods": {"on_each_member's_sign": {"agree": 6, "disagree": 0}, "on_each_pair's_order": {"agree": 13, "disagree": 1, "too_close_to_tell": 1}}, "PBE0-D3(BJ) against ωB97M-V": {"on_each_member's_sign": {"agree": 6, "disagree": 0}, "on_each_pair's_order": {"agree": 14, "disagree": 0, "too_close_to_tell": 1}, "mean_difference": 12.7, "mean_absolute_difference_as_percent_of_the_mean_size": 4.6, "mean_absolute_difference_in_changes_between_members_as_percent_of_their_mean_size": 8.0}, "r²SCAN-D4 against ωB97M-V": {"on_each_member's_sign": {"agree": 6, "disagree": 0}, "on_each_pair's_order": {"agree": 14, "disagree": 0, "too_close_to_tell": 1}, "mean_difference": 41.4, "mean_absolute_difference_as_percent_of_the_mean_size": 15.0, "mean_absolute_difference_in_changes_between_members_as_percent_of_their_mean_size": 11.3}, "ωB97M(2) against ωB97M-V": {"on_each_member's_sign": {"agree": 6, "disagree": 0}, "on_each_pair's_order": {"agree": 13, "disagree": 0, "too_close_to_tell": 2}, "mean_difference": 14.7, "mean_absolute_difference_as_percent_of_the_mean_size": 5.3, "mean_absolute_difference_in_changes_between_members_as_percent_of_their_mean_size": 9.9}, "CCSD(T) against ωB97M-V": {"on_each_member's_sign": {"agree": 4, "disagree": 0}, "on_each_pair's_order": {"agree": 6, "disagree": 0}, "mean_difference": 5.53, "mean_absolute_difference_as_percent_of_the_mean_size": 2.3, "mean_absolute_difference_in_changes_between_members_as_percent_of_their_mean_size": 7.4}}}, {"quantity": "the length of the bond that breaks, in Å", "methods_and_checks": ["Relaxed in PBE0-D3(BJ), in the DFT code. On 33 measured gas-phase bond lengths, PBE0-D3(BJ) is off by a mean of 0.009 Å (0.5%), and passes the marks that were set beforehand."], "members": [{"member": "MoF4Cl (Z = F)", "PBE0-D3(BJ)": 2.213}, {"member": "MoCl5 (Z = Cl)", "PBE0-D3(BJ)": 2.291}, {"member": "MoCl(NH2)4 (Z = NH2, amido)", "PBE0-D3(BJ)": 2.374}, {"member": "MoCl(NMe2)4 (Z = NMe2, dimethylamido)", "PBE0-D3(BJ)": 2.481}, {"member": "MoCl(OH)4 (Z = OH, hydroxo)", "PBE0-D3(BJ)": 2.413}, {"member": "MoCl(OiPr)4 (Z = OiPr, isopropoxo)", "PBE0-D3(BJ)": 2.397}]}]}